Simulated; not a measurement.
{"formula": "Y2PtAl8", "space_group": "P4/mmm", "property": "optical response and colour of a metal", "method": {"name": "r²SCAN", "program": "dft", "known_error": "In our tests on 21 metals, its reflectance near 633 nm missed the measured one by 4 percentage points in the median, but by 19 to 28 in copper, TiN and AuAl₂, and in an earlier test by 38 in VN."}, "notes": ["The spectrum is that of independent particles, without local fields or spin–orbit coupling. The free electrons' damping isn't calculated, but taken as 0.1 eV. The transitions between bands are smeared by 0.1 eV, and their lifetimes, which would smooth peaks and dips, are left out.", "A reflectance is a flat surface's at normal incidence, and the colour is that of its mirror reflection in daylight. They and ε are means over polarisations. The film is free-standing and has that mean ε, and the sunlight is AM1.5G. The sphere is far smaller than the wavelength, and a value for a range is a mean over photon energy. The dip is the lowest clear local minimum from 390 to 750 nm, and its place is only rough.", "The lowest plasmon is taken as the first energy at which ε₁ rises through zero with an ε₂ under 2, or under 5 if that zero is sharp. The strongest peak of energy loss can lie far higher. Over 8 eV ε₁ often grazes zero, so the plasmon can be many eV wide, and another zero could have counted. Its energy hasn't been tested against measurement."], "structure": {"cell": {"a": 4.284, "c": 11.135}, "sites": [["Y", "2g", 0, 0, 0.3113], ["Pt", "1a", 0, 0, 0], ["Al", "2e", 0, 0.5, 0.5], ["Al", "2h", 0.5, 0.5, 0.3033], ["Al", "4i", 0, 0.5, 0.1243]], "relaxed_in": "r²SCAN", "starting_structure": "a calculated one from the Alexandria database"}, "values": {"unscreened_plasma_energy_of_free_electrons_eV": 4.92, "least_unscreened_plasma_energy_over_polarisations_eV": 2.96, "polarisation_of_plasmon_and_onset": "across c", "lowest_plasmon_eV": 15.44, "interband_onset_eV": null, "reflectance_percent": {"450 nm": 58, "550 nm": 55, "633 nm": 54, "650 nm": 54}, "permittivity_at_633_nm": {"ε1": 4.6, "ε2": 24}, "dip_in_reflectance": {"wavelength_nm": 660, "reflectance_percent": 54}, "interband_ε2": {"0.5 eV": 29, "0.75 eV": 18, "1 eV": 21, "1.25 eV": 24, "1.5 eV": 26, "2 eV": 24, "3 eV": 19, "5 eV": 9.0}, "colour_CIELAB": {"L*": 79, "a*": 0, "b*": -3, "C*": 3}, "sunlight_absorbed_by_an_opaque_piece_percent": 41, "daylight_through_a_10_nm_film_percent": 18, "width_of_hyperbolic_range_eV": 0.0, "absorption_of_a_small_sphere_in_water_um2_per_um3": {"400 to 700 nm": 11, "700 to 1350 nm": 5.3}, "mean_interband_ε2_from_800_to_2500_nm": 23}, "ground_state": {"method": "r²SCAN", "program": "dft", "energy_above_hull_meV_per_atom": 42, "magnetic_order": "none"}, "notes_on_the_results": {"notes": ["The free electrons' plasma energy is 4.92 eV (5.7 across c and 3.0 along c). The plasmon is given for light polarised across c, where the crystal conducts best. That polarisation's ε₁ first rises through zero at 1.12 eV, but with an ε₂ of 20 that is too damped to count as a plasmon. The lowest zero that is sharp, or has little loss, is the plasmon at 15.44 eV.", "Up to 8 eV, the mean ε₂ of the transitions between bands has a local peak of 26 at 1.5 eV. For light polarised across c, the ε₂ of the transitions between bands is already over 1 at 0.3 eV, the lowest energy that is looked at, so no onset is given. A clear window, in which it stays under 1 just above the plasmon, is looked for only where the plasmon lies under 5 eV.", "At 633 nm, depending on the polarisation, it reflects 55% across c and 52% along c, a contrast of 3 points.", "The absorption of a small sphere of it in water has no strong, clear peak between 0.5 and 5 eV, but rises to 58 μm² per μm³ by 5 eV. The sphere's plasmon needs ε₁ near −3.5 and a small ε₂.", "From 2.20 eV to 2.72 eV, ε₁ is negative for one polarisation and positive for another, and that is the widest of several such stretches. But to count as hyperbolic it has to be larger in size than ε₂ in both, and no such range is 0.05 eV wide. Within that stretch it comes nearest at 2.52 eV, where ε is −1.6 + 22i across c and 2.3 + 30i along c."]}, "run_times": {"this_property": ["r²SCAN single point with independent-particle optics (11 atoms, 294 k-points, 147-point k-mesh for the optics, 109 bands, k·p interpolation between the k-points): 57 s on 4 vCPUs (AMD EPYC)."]}}